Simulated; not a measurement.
{"series": "Conductors on both sides of 1 atomic plane of Mo(110)", "what_changes": "the conductor, and with it the match of the lattices", "about": "These values are gathered from the members' own records, and the series may have further members that aren't given here. A pair of members is compared in the methods that have both. The methods disagree on it if two put it in opposite orders, each by more than any stated margin, and it's otherwise too close to tell if one is within that margin. Signs are counted likewise. A percentage is null where the mean size is within the margin. Agreement between methods doesn't show that they're right.", "quantities": [{"quantity": "the specific resistance at 300 K, in fΩ m²", "methods_and_checks": ["Landauer transmission at zero bias between perfect leads, by plane-wave DFT, with every method on one structure. The value is 1/G − (1/G₁ + 1/G₂)/2, where G₁ and G₂ are the ballistic conductances of the two leads alone. This method missed its lab check. On sharp joins of 27 pairs of elemental metals, the main method differed from the resistances measured in cold, mostly sputtered multilayers by a factor of 1.8 on average, with 16 too high, and several off by over threefold. A magnet counted by a quarter of the sum of its two spins' resistances. Without the 4 pairs that mix most in those samples the mean factor was 1.6. Where two pairs' measurements differ by over 75%, it ordered them rightly 83% of the time. Through a layer of h-BN it was many orders of magnitude under the one measurement, whose transferred sheet may not have been in clean contact. We found no usable measurement for a conducting liner, a residue or a compound's join."], "members": [{"member": "Cu(111)", "note": "10:8:10 cells of Cu:Mo:Cu, with their closest rows 6° apart and strains of up to 1.1%. Other forms, in r²SCAN: 0.6 (0.02 J/m² higher).", "r²SCAN": 0.566, "PBEsol": 0.572, "LAK": 0.561}, {"member": "Ir(111)", "note": "15:14:15 cells of Ir:Mo:Ir, with their closest rows 11° apart and strains of up to 1.4%. The Mo is partly rebuilt, with its atoms 0.9 Å from its crystal's sites on average, and up to 1.2 Å.", "r²SCAN": 0.87, "PBEsol": 0.806, "LAK": 0.941, "PBEsol+SOC": 0.865}, {"member": "Rh(111)", "note": "6:5:6 cells of Rh:Mo:Rh, with their closest rows 19° apart and strains of up to 3.0%. The Mo is partly rebuilt, with its atoms 0.9 Å from its crystal's sites on average, and up to 1.1 Å.", "r²SCAN": 0.832, "PBEsol": 0.798, "LAK": 0.886}, {"member": "Ru(0001)", "note": "15:14:15 cells of Ru:Mo:Ru, with their closest rows 11° apart and strains of up to 1.8%. The Mo is partly rebuilt, with its atoms 0.9 Å from its crystal's sites on average, and up to 1.3 Å.", "r²SCAN": 0.469, "PBEsol": 0.458, "LAK": 0.481}, {"member": "W(110)", "note": "4:4:4 cells of W:Mo:W, with their closest rows 0° apart and strains of up to 0.4%.", "r²SCAN": 0.0991, "PBEsol": 0.0917, "LAK": 0.124, "PBEsol+SOC": 0.157}], "agreement": {"margin": 0.02, "all methods": {"on_each_member's_sign": {"agree": 5, "disagree": 0}, "on_each_pair's_order": {"agree": 9, "disagree": 0, "too_close_to_tell": 1}}, "PBEsol against r²SCAN": {"on_each_member's_sign": {"agree": 5, "disagree": 0}, "on_each_pair's_order": {"agree": 9, "disagree": 0, "too_close_to_tell": 1}, "mean_difference": -0.0221, "mean_absolute_difference_as_percent_of_the_mean_size": 4.3, "mean_absolute_difference_in_changes_between_members_as_percent_of_their_mean_size": 8.7}, "LAK against r²SCAN": {"on_each_member's_sign": {"agree": 5, "disagree": 0}, "on_each_pair's_order": {"agree": 10, "disagree": 0}, "mean_difference": 0.0314, "mean_absolute_difference_as_percent_of_the_mean_size": 5.9, "mean_absolute_difference_in_changes_between_members_as_percent_of_their_mean_size": 10.2}, "PBEsol+SOC against r²SCAN": {"on_each_member's_sign": {"agree": 2, "disagree": 0}, "on_each_pair's_order": {"agree": 1, "disagree": 0}, "mean_difference": 0.0265, "mean_absolute_difference_as_percent_of_the_mean_size": 6.5, "mean_absolute_difference_in_changes_between_members_as_percent_of_their_mean_size": 8.2}}}, {"quantity": "the work of adhesion (the least, where several interfaces were parted), in J/m²", "methods_and_checks": ["Plane-wave DFT, at 0 K, with the other methods as single points. Works of adhesion missed our lab check, on 12 similar pairs, nearly all with Cu. Clean cells at 0 K differed from the measurements, most of which were made hot, by 99% of their size on average (10 too high)."], "members": [{"member": "Cu(111)", "note": "10:8:10 cells of Cu:Mo:Cu, with their closest rows 6° apart and strains of up to 1.1%.", "r²SCAN": 3.84, "PBEsol": 4.08, "RPBE": 3.08}, {"member": "Ir(111)", "note": "15:14:15 cells of Ir:Mo:Ir, with their closest rows 11° apart and strains of up to 1.4%. The Mo is partly rebuilt, with its atoms 0.9 Å from its crystal's sites on average, and up to 1.2 Å.", "r²SCAN": 6.51, "PBEsol": 6.76, "RPBE": 5.63}, {"member": "Rh(111)", "note": "6:5:6 cells of Rh:Mo:Rh, with their closest rows 19° apart and strains of up to 3.0%. The Mo is partly rebuilt, with its atoms 0.9 Å from its crystal's sites on average, and up to 1.1 Å.", "r²SCAN": 5.7, "PBEsol": 5.96, "RPBE": 4.87}, {"member": "Ru(0001)", "note": "15:14:15 cells of Ru:Mo:Ru, with their closest rows 11° apart and strains of up to 1.8%. The Mo is partly rebuilt, with its atoms 0.9 Å from its crystal's sites on average, and up to 1.3 Å.", "r²SCAN": 5.58, "PBEsol": 5.9, "RPBE": 4.82}, {"member": "W(110)", "note": "4:4:4 cells of W:Mo:W, with their closest rows 0° apart and strains of up to 0.4%.", "r²SCAN": 6.64, "PBEsol": 6.78, "RPBE": 5.82}], "agreement": {"margin": 0.05, "all methods": {"on_each_member's_sign": {"agree": 5, "disagree": 0}, "on_each_pair's_order": {"agree": 8, "disagree": 0, "too_close_to_tell": 2}}, "PBEsol against r²SCAN": {"on_each_member's_sign": {"agree": 5, "disagree": 0}, "on_each_pair's_order": {"agree": 9, "disagree": 0, "too_close_to_tell": 1}, "mean_difference": 0.242, "mean_absolute_difference_as_percent_of_the_mean_size": 4.3, "mean_absolute_difference_in_changes_between_members_as_percent_of_their_mean_size": 5.8}, "RPBE against r²SCAN": {"on_each_member's_sign": {"agree": 5, "disagree": 0}, "on_each_pair's_order": {"agree": 9, "disagree": 0, "too_close_to_tell": 1}, "mean_difference": -0.81, "mean_absolute_difference_as_percent_of_the_mean_size": 14.3, "mean_absolute_difference_in_changes_between_members_as_percent_of_their_mean_size": 4.7}}}]}